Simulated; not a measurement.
{"material": "Pd(001) on TiO₂-ended BaTiO₃(001) (cubic perovskite structure)", "family": "metal films on oxides and halides", "design": {"metal": "Pd(001)", "substrate": "BaTiO3(001):TiO2"}, "interface": "Pd(001) on TiO₂-ended BaTiO₃(001) (cubic perovskite structure)", "metal_structure": "fcc", "model": "A clean film on a clean face, at 0 K. It is strained to a common cell with at least six of its atoms to a layer, and never to a smaller one or a multiple of that, even where the two lattices match, so it usually meets the face at many different sites. The work of adhesion is the work to part them, or twice the metal's surface energy if that is less. The contact angle follows from it by the Young–Dupré equation.", "method": "r²SCAN+rVV10 with PAW at 450 eV, in the DFT code. The learned potential PET-MAD searched for the face's reconstruction and the film's placing, and DFT relaxed the lowest that it found, with the ceramic's lower half held and the film's outer layers rigid. There is no dipole correction. Each material's crystal and surface energy, and an insulator's band edges, were calculated once beforehand, and aren't among this design's timed runs.", "check_against_measurements": {"summary": "The work of adhesion was compared with published wetting, mostly read at second hand (Harding 1970, Ogino 1973, Li 1992, Gladkikh 2015, and others). Nearly all is of liquid drops, whose works were divided by 0.78, the median ratio of the liquids' measured tensions to the calculated surface energies. On 46 pairs, changes were 0.73 J/m² off, against 0.84 for predicting none, but changes of substrate alone were no better than predicting none, and Fe, Co and Ni on silica came out about 1 J/m² too low. So the least change is supported only for a change of metal. A single contact angle, fitted to all pairs, does better, at 0.60. Pairs that reacted in the laboratory were left out, though some are allowed here, such as Ti on MgO. The angle was not scored, and the height and the barrier are unchecked. Three pairs that were found later, on Y₂O₃ and BaTiO₃, were missed by 0.4 to 0.6 J/m², and leave those figures nearly as they are. Only 16 of the listed crystals were compared, so the rest are unchecked, as are films of Sb, Bi and compounds.", "properties": {"work of adhesion": {"bar": "missed, with an error in a change of 0.73 J/m² where at most 0.45 was allowed, and 73% of signs right where 80% were needed", "least_change_taken_as_resolved": "0.8 J/m²"}}, "failed": {"a work of adhesion's change between two substrates": "an error in a change of 0.68 J/m², against a bar of 0.45 and 0.60 for predicting no change"}}, "warnings": ["A barrier below about 1 eV may be no barrier at all, since r²SCAN's Fermi level stops near its own conduction edge, which lies up to 0.8 eV below HSE06's.", "There is no Hubbard U, and no spin unless the metal is a magnet, so electrons that pass to the oxide's cations are poorly described."], "work_of_adhesion_J_per_m2": 1.58, "work_to_part_J_per_m2": 1.58, "work_to_part_before_sides_relax_J_per_m2": 1.81, "work_to_part_by_PET_MAD_J_per_m2": 1.03, "given_back_as_sides_relax_J_per_m2": {"film": 0.08, "ceramic": 0.14}, "contact_angle_degrees": 104, "metal_surface_energy_J_per_m2": 2.1, "ceramic_surface_energy_mean_of_both_faces_J_per_m2": 1.28, "first_layer_above_highest_ceramic_atom_angstrom": 2.11, "first_layer_to_nearest_ceramic_atom": {"Pd–Ba": {"least_angstrom": 4.18, "mean_angstrom": 4.41, "film_atoms": 10, "film_atoms_near_the_least": 9, "near_means_within_angstrom": 0.35}, "Pd–O": {"least_angstrom": 2.21, "mean_angstrom": 2.39, "film_atoms": 10, "film_atoms_near_the_least": 8, "near_means_within_angstrom": 0.35}, "Pd–Ti": {"least_angstrom": 2.48, "mean_angstrom": 2.76, "film_atoms": 10, "film_atoms_near_the_least": 9, "near_means_within_angstrom": 0.35}}, "in_the_top_angstrom_of_a_cell_of_the_bare_face": "2 O and 1 Ti", "area_angstrom2": 79.3, "film_principal_strains": [0.0233, 0.0233], "angle_as_laid_between_film_shortest_in_plane_bond_and_face_shortest_repeat_degrees": 8.1, "k_mesh": [3, 3, 1], "electron_barrier_with_HSE06_edges_eV": 0.51, "ceramic_HSE06_gap_on_its_mesh_eV": 3.25, "barrier_range_over_the_middle_atoms_eV": 0.47, "barrier_definition": "The bulk's HSE06 conduction edge, lined up on the electrostatic potential at the slab's middle atoms, less the slab's r²SCAN+rVV10 Fermi level. The range is the span of those atoms' line-ups. That span is between single sites of a thin, relaxed slab, and isn't the mean's error. In 173 test designs the innermost atoms alone moved the mean by at most about 0.25 eV.", "bulk_HSE06_and_r2SCAN_edges_seconds_on_16_CPUs": 14, "structure_relaxed_by_PET_MAD": {"cell_angstrom": [[3.982, 7.965, 0.0], [-7.965, 3.982, 0.0], [0.0, 0.0, 28.921]], "elements": ["Ba", "Ba", "Ba", "Ba", "Ba", "O", "O", "O", "O", "O", "Ti", "Ti", "Ti", "Ti", "Ti", "O", "O", "O", "O", "O", "O", "O", "O", "O", "O", "Ba", "Ba", "Ba", "Ba", "Ba", "O", "O", "O", "O", "O", "Ti", "Ti", "Ti", "Ti", "Ti", "O", "O", "O", "O", "O", "O", "O", "O", "O", "O", "Ba", "Ba", "Ba", "Ba", "Ba", "O", "O", "O", "O", "O", "Ti", "Ti", "Ti", "Ti", "Ti", "O", "O", "O", "O", "O", "O", "O", "O", "O", "O", "Pd", "Pd", "Pd", "Pd", "Pd", "Pd", "Pd", "Pd", "Pd", "Pd", "Pd", "Pd", "Pd", "Pd", "Pd", "Pd", "Pd", "Pd", "Pd", "Pd", "Pd", "Pd", "Pd", "Pd", "Pd", "Pd", "Pd", "Pd", "Pd", "Pd", "Pd", "Pd", "Pd", "Pd", "Pd", "Pd", "Pd", "Pd", "Pd", "Pd"], "positions_angstrom": [[-3.976, 3.989, 5.522], [-3.976, 7.972, 5.522], [-7.959, 3.989, 5.522], [0.006, 3.989, 5.522], [0.006, 7.972, 5.522], [-1.995, 5.97, 5.5], [-1.995, 9.952, 5.5], [-5.978, 5.97, 5.5], [1.987, 5.97, 5.5], [-1.995, 1.987, 5.5], [-1.978, 5.988, 7.386], [-1.978, 9.97, 7.386], [-5.96, 5.988, 7.386], [2.004, 5.988, 7.386], [-1.978, 2.006, 7.386], [-3.99, 5.969, 7.413], [-3.99, 9.952, 7.413], [-0.008, 1.987, 7.413], [-0.008, 5.969, 7.413], [-0.008, 9.952, 7.413], [-1.995, 3.974, 7.413], [-1.995, 7.957, 7.413], [-5.978, 3.974, 7.413], [-5.978, 7.957, 7.413], [1.987, 7.957, 7.413], [-3.982, 3.982, 9.457], [-3.982, 7.965, 9.457], [0.0, 0.0, 9.457], [-0.0, 3.982, 9.457], [-0.0, 7.965, 9.457], [-1.991, 5.974, 9.457], [-1.991, 9.956, 9.457], [-5.974, 5.974, 9.457], [1.991, 5.974, 9.457], [-1.991, 1.991, 9.457], [-1.931, 5.902, 11.404], [-1.934, 9.899, 11.394], [-5.914, 5.909, 11.411], [2.045, 5.905, 11.402], [-1.926, 1.922, 11.414], [-4.03, 6.001, 11.468], [-4.031, 9.99, 11.455], [-0.052, 2.02, 11.448], [-0.044, 6.0, 11.449], [-4.039, 2.019, 11.455], [-2.016, 4.042, 11.45], [-2.022, 8.026, 11.455], [-5.997, 4.031, 11.454], [1.964, 4.032, 11.449], [1.964, 8.017, 11.469], [-3.971, 3.955, 13.493], [-3.959, 7.979, 13.467], [-3.949, 11.928, 13.497], [0.001, 3.956, 13.504], [-0.008, 7.954, 13.462], [-1.971, 5.994, 13.481], [-2.012, 9.982, 13.528], [-6.039, 5.994, 13.465], [1.97, 5.95, 13.481], [-2.009, 2.058, 13.464], [-1.974, 5.93, 15.384], [-1.941, 9.908, 15.442], [-5.856, 5.973, 15.373], [1.995, 5.942, 15.379], [-1.951, 1.859, 15.377], [-4.025, 6.027, 15.297], [-4.062, 10.036, 15.54], [-0.073, 2.0, 15.538], [-0.038, 6.043, 15.506], [-4.019, 1.977, 15.528], [-2.06, 4.066, 15.53], [-2.073, 8.015, 15.529], [-5.955, 4.056, 15.54], [1.97, 4.022, 15.514], [1.951, 8.006, 15.29], [-1.257, 15.544, 17.608], [-1.622, 12.642, 17.655], [-2.031, 9.973, 17.969], [1.551, 15.233, 17.631], [-4.02, 15.944, 17.737], [-4.378, 13.182, 17.617], [-4.695, 10.398, 17.639], [1.163, 12.345, 17.594], [-7.291, 13.56, 17.645], [-3.588, 18.717, 17.576], [0.302, 16.707, 19.635], [-0.036, 13.96, 19.501], [-0.38, 11.21, 19.639], [-0.797, 8.325, 19.629], [-2.429, 17.173, 19.573], [-2.798, 14.363, 19.586], [-3.267, 11.627, 19.646], [-5.237, 17.548, 19.565], [-5.615, 14.734, 19.578], [-6.017, 11.966, 19.499], [-1.236, 15.555, 21.475], [-1.634, 12.767, 21.475], [-2.032, 9.979, 21.475], [1.552, 15.156, 21.475], [-4.024, 15.953, 21.475], [-4.422, 13.165, 21.475], [-4.82, 10.378, 21.475], [1.154, 12.369, 21.475], [-7.21, 13.564, 21.475], [-3.625, 18.741, 21.475], [0.357, 16.75, 23.421], [-0.041, 13.962, 23.421], [-0.44, 11.174, 23.421], [-0.838, 8.386, 23.421], [-2.431, 17.148, 23.421], [-2.829, 14.36, 23.421], [-3.227, 11.572, 23.421], [-5.218, 17.546, 23.421], [-5.617, 14.758, 23.421], [-6.015, 11.971, 23.421]]}, "structure_relaxed_by_DFT": {"cell_angstrom": [[3.982, 7.965, 0.0], [-7.965, 3.982, 0.0], [0.0, 0.0, 28.921]], "elements": ["Ba", "Ba", "Ba", "Ba", "Ba", "O", "O", "O", "O", "O", "Ti", "Ti", "Ti", "Ti", "Ti", "O", "O", "O", "O", "O", "O", "O", "O", "O", "O", "Ba", "Ba", "Ba", "Ba", "Ba", "O", "O", "O", "O", "O", "Ti", "Ti", "Ti", "Ti", "Ti", "O", "O", "O", "O", "O", "O", "O", "O", "O", "O", "Ba", "Ba", "Ba", "Ba", "Ba", "O", "O", "O", "O", "O", "Ti", "Ti", "Ti", "Ti", "Ti", "O", "O", "O", "O", "O", "O", "O", "O", "O", "O", "Pd", "Pd", "Pd", "Pd", "Pd", "Pd", "Pd", "Pd", "Pd", "Pd", "Pd", "Pd", "Pd", "Pd", "Pd", "Pd", "Pd", "Pd", "Pd", "Pd", "Pd", "Pd", "Pd", "Pd", "Pd", "Pd", "Pd", "Pd", "Pd", "Pd", "Pd", "Pd", "Pd", "Pd", "Pd", "Pd", "Pd", "Pd", "Pd", "Pd"], "positions_angstrom": [[-3.976, 3.989, 5.522], [-3.976, 7.972, 5.522], [-7.959, 3.989, 5.522], [0.006, 3.989, 5.522], [0.006, 7.972, 5.522], [-1.995, 5.97, 5.5], [-1.995, 9.952, 5.5], [-5.978, 5.97, 5.5], [1.987, 5.97, 5.5], [-1.995, 1.987, 5.5], [-1.978, 5.988, 7.386], [-1.978, 9.97, 7.386], [-5.96, 5.988, 7.386], [2.004, 5.988, 7.386], [-1.978, 2.006, 7.386], [-3.99, 5.969, 7.413], [-3.99, 9.952, 7.413], [-0.008, 1.987, 7.413], [-0.008, 5.969, 7.413], [-0.008, 9.952, 7.413], [-1.995, 3.974, 7.413], [-1.995, 7.957, 7.413], [-5.978, 3.974, 7.413], [-5.978, 7.957, 7.413], [1.987, 7.957, 7.413], [-3.982, 3.982, 9.457], [-3.982, 7.965, 9.457], [0.0, 0.0, 9.457], [0.0, 3.982, 9.457], [0.0, 7.965, 9.457], [-1.991, 5.974, 9.457], [-1.991, 9.956, 9.457], [-5.974, 5.974, 9.457], [1.991, 5.974, 9.457], [-1.991, 1.991, 9.457], [-1.931, 5.91, 11.406], [-1.933, 9.903, 11.398], [-5.912, 5.916, 11.412], [2.048, 5.913, 11.405], [-1.925, 1.929, 11.413], [-4.026, 6.0, 11.456], [-4.028, 9.988, 11.443], [-0.047, 2.018, 11.437], [-0.042, 6.0, 11.439], [-4.036, 2.015, 11.444], [-2.015, 4.035, 11.438], [-2.022, 8.019, 11.444], [-5.995, 4.025, 11.442], [1.965, 4.028, 11.438], [1.965, 8.011, 11.457], [-3.975, 3.958, 13.485], [-3.962, 7.985, 13.474], [-3.95, 11.936, 13.497], [0.003, 3.965, 13.488], [-0.014, 7.963, 13.47], [-1.973, 5.992, 13.448], [-2.01, 9.975, 13.491], [-6.031, 5.995, 13.432], [1.973, 5.958, 13.445], [-2.006, 2.053, 13.435], [-1.988, 5.935, 15.36], [-1.957, 9.934, 15.419], [-5.872, 5.982, 15.348], [1.989, 5.971, 15.352], [-1.953, 1.893, 15.354], [-4.016, 6.011, 15.274], [-4.044, 10.03, 15.486], [-0.052, 2.0, 15.477], [-0.03, 6.03, 15.462], [-4.012, 1.979, 15.479], [-2.047, 4.042, 15.48], [-2.065, 7.999, 15.488], [-5.958, 4.038, 15.481], [1.981, 4.016, 15.46], [1.959, 8.002, 15.275], [-1.278, 15.54, 17.526], [-1.62, 12.667, 17.585], [-2.031, 9.982, 17.895], [1.532, 15.241, 17.553], [-4.024, 15.948, 17.669], [-4.393, 13.196, 17.542], [-4.712, 10.411, 17.578], [1.178, 12.37, 17.534], [-7.281, 13.566, 17.57], [-3.589, 18.707, 17.51], [0.299, 16.699, 19.547], [-0.033, 13.964, 19.43], [-0.374, 11.222, 19.555], [-0.786, 8.321, 19.54], [-2.425, 17.173, 19.495], [-2.797, 14.36, 19.506], [-3.273, 11.633, 19.561], [-5.234, 17.552, 19.489], [-5.615, 14.735, 19.5], [-6.013, 11.97, 19.43], [-1.232, 15.555, 21.366], [-1.63, 12.768, 21.366], [-2.028, 9.98, 21.366], [1.556, 15.157, 21.366], [-4.019, 15.954, 21.366], [-4.418, 13.166, 21.366], [-4.816, 10.378, 21.366], [1.158, 12.37, 21.366], [-7.205, 13.564, 21.366], [-3.621, 18.741, 21.366], [0.361, 16.75, 23.312], [-0.037, 13.962, 23.312], [-0.435, 11.175, 23.312], [-0.833, 8.387, 23.312], [-2.426, 17.148, 23.312], [-2.825, 14.361, 23.312], [-3.223, 11.573, 23.312], [-5.214, 17.547, 23.312], [-5.612, 14.759, 23.312], [-6.01, 11.971, 23.312]]}, "run_times": ["search of a film's placings with PET-MAD (115 atoms): 152 s on 16 vCPUs (AMD EPYC).", "r²SCAN+rVV10 relaxation of a slab, 5 runs (40 to 115 atoms): 41 to 523 s each on 16 vCPUs (AMD EPYC, Intel Xeon).", "r²SCAN+rVV10 levels of a slab (115 atoms): 247 s on 16 vCPUs (AMD EPYC)."]}